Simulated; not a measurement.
{"formula": "LiLa2Ir4Ge3", "space_group": "P-4m2", "property": "orbital make-up of the electronic states", "method": {"name": "r²SCAN, with Löwdin's projections of the states", "program": "our DFT code", "known_error": "In our tests on 61 crystals, our DFT code and VASP agreed within 0.05 eV on a centre and 1 point on a share nine times in ten, but another choice of orbitals often changes a share by 10 to 60% of itself, and typically moves a centre by 0.1 eV, or by 0.3 for an early metal's d and 0.7 for a metal's p."}, "notes": ["Our DFT code projects the states on free atoms' orbitals, made orthogonal by Löwdin's method, and our own script averages over energy, so counts and shares are approximate.", "A shell's centre is the mean energy of the middle 80% of its filled states, over all its element's atoms, and its marks are the means around their 10% and 90% points. Its count includes its share of the bonds, so a formally empty shell has one too.", "Energies are from the Fermi level, and states are counted down to −12 eV, or −17 for La 5d, Ge 4s and Ge 4p. A shell may have gaps between its marks, so its centre is a mean and needn't be a level. Weight in a distant band can pull a mark far out, and the centre too.", "Densities of states are of both spins, and are converged to about 5%, except beside narrow peaks and in dips. Those at the Fermi level are averaged over about 0.1 eV, so beside a steep edge they take in its tail.", "The rest of the states lies in shells that aren't named, such as most elements' outer s, or in no orbital, as between the atoms. Most metals' empty p shells aren't projected on, so their neighbours' counts and shares take in part of that weight.", "The d shell of La is wide enough to take in part of the neighbours' states, so its weight in the filled states and at the Fermi level can be too high.", "The f shell of La is empty in the free atom, so its count is mixed in from other states, and its weight in the filled states and at the Fermi level depends much on the projection.", "These states are calculated without spin–orbit coupling, which would split Ir 5d."], "values": {"filled_shells": {"La 5d": {"electrons_per_atom": 2.1, "centre_eV": -3.04, "lower_mark_eV": -7.7, "upper_mark_eV": -0.6}, "La 4f": {"electrons_per_atom": 0.2, "centre_eV": -2.08, "lower_mark_eV": -4.6, "upper_mark_eV": -0.3}, "Ir 5d": {"electrons_per_atom": 8.1, "centre_eV": -2.82, "lower_mark_eV": -5.0, "upper_mark_eV": -1.3}, "Ge 4s": {"electrons_per_atom": 1.4, "centre_eV": -9.52, "lower_mark_eV": -10.6, "upper_mark_eV": -4.5}, "Ge 4p": {"electrons_per_atom": 2.8, "centre_eV": -3.96, "lower_mark_eV": -5.9, "upper_mark_eV": -1.0}}, "states_at_the_fermi_level_per_eV_per_atom": 0.47, "mean_states_per_eV_per_atom_in_ranges_from_the_fermi_level": {"−1.5 to 0 eV": 0.46, "−0.3 to 0 eV": 0.42, "0 to 0.3 eV": 0.59, "0 to 1.5 eV": 0.55}, "shares_at_the_fermi_level_percent": {"Ir 5d": 35, "La 5d": 25, "Ge 4p": 24, "La 4f": 3, "Ge 4s": 3, "the rest": 9}, "states_at_the_fermi_level_per_eV_per_atom_of_its_element": {"La 5d": 0.57, "La 4f": 0.079, "Ir 5d": 0.41, "Ge 4s": 0.049, "Ge 4p": 0.38}}, "structure": {"cell": {"a": 4.175, "c": 10.564}, "sites": [["Li", "1a", 0, 0, 0], ["La", "2g", 0, 0.5, 0.2436], ["Ir", "1c", 0.5, 0.5, 0.5], ["Ir", "1d", 0, 0, 0.5], ["Ir", "2g", 0, 0.5, 0.8614], ["Ge", "1b", 0.5, 0.5, 0], ["Ge", "2g", 0, 0.5, 0.626]], "relaxed_in": "r²SCAN", "starting_structure": "a calculated one from the Alexandria database"}, "ground_state": {"method": "r²SCAN", "program": "our DFT code", "energy_above_hull_meV_per_atom": 0, "magnetic_order": "none"}, "notes_on_the_results": {"notes": ["Within 1.5 eV of the Fermi level the density of states, per eV and atom and averaged over about 0.1 eV, is highest (0.82) at +1.35 eV. Within 1.5 eV of the Fermi level it is lowest (0.33) at +0.70 eV."]}, "run_times": {"this_property": ["Our DFT code, r²SCAN single point with density of states (10 atoms, 324 k-points, 1,792-point k-mesh for the density of states): 61 s on 16 vCPUs (Intel Xeon)."]}}